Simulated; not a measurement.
{"title": "the first reaction of F₂ near the Si–Ge back bond of (*Ge)(*Si)(*SiH)SiH, on Si(100)-(2×1), with one H on each dimer atom", "sort": "an etchant's first reaction at a bond", "process": "chemical etching, by neutral molecules or atoms in a vacuum, with no ions, light or solvent", "equation": "the surface + F₂(g) → F (on a further Si45 and a further Si54) + F (on a further Si56), with the surface's Si45–Si54 parted", "notation": "A star marks an atom that is bound to the rest of the solid, a dot a dangling bond, and (g) one molecule or atom in the gas.", "surface": "Si(100)-(2×1), with one H on each dimer atom. Ge took the place of one of the Si atoms that bind the reacting atom to the solid.", "molecules": ["F₂, fluorine"], "method": {"slab": "The slab was cut from the bulk crystal, with 7 atomic layers and an H-capped back. The lowest 2 layers and their H are held. For this record DFT relaxed all but the 32 held atoms of the slab's 80 (GeSi₅₅H₂₄), in a periodic cell of 10.87 by 10.87 Å at 90° (1.18 nm²) that is 25 Å high.", "dft": "Plane-wave PAW DFT, with a cutoff of 570 eV (around which the plane waves fade out), a 2×2 mesh of k-points shifted from Γ by 0.5 and 0.5 of a step, Gaussian smearing of 0.01 eV and a dipole correction. Each gas is one molecule in a box, at the same cutoff. Structures were converged on r²SCAN+rVV10's own forces, to 0.03 eV/Å unless a doubt says otherwise, by our optimiser, in which a learned potential only chooses the next point. Each energy is then a single point with a search for lower electronic states, magnetic ones included. The values in HSE06-D3(BJ), rev-vdW-DF2, RPBE and ωB97M-V are such single points on r²SCAN+rVV10's structures, and not those methods' own minima or saddles. RPBE has no dispersion term, so can put a state that dispersion binds, as it does a large adsorbed molecule, far too high.", "search": "Paths were searched with the potential PET-MAD (PET-MAD-S 1.6, learned from r²SCAN without spin), with D3(BJ) added. From 3 choices of reacting atoms it relaxed 80 poses with the bonds half made, tried to climb from 16 of them to saddles, and drove the bonds from 10 other starts, and found 10 paths, repeats included. The choices were of these sorts: end on; side on. One of the lowest paths was then tried in DFT. A lower path, or another reaction altogether, may exist. Any barrier between the gas and the path's start wasn't searched for in DFT. Beside those counts, a second search from 40 new starts, with another learned potential, offered DFT no further path. Paths that begin after some other reaction were refused.", "zero_point_terms": "They are harmonic, from the vibrations of 14 atoms at and around the reacting bonds, with all the others held."}, "known_errors": ["Where 17 saddles from the same search were set against experiments, mostly for small molecules on silicon and metals, r²SCAN+rVV10's energy from the gas was off by 0.38 eV on average (70% of their mean size), and too low in 16. Against seven measured activation energies of eliminations from silanes, halodisilanes and germanes in the gas, r²SCAN+rVV10 with zero-point terms was off by 0.18 eV on average (8%), and missed our mark on the changes between like reactions (0.28 eV off, or about 100% of their mean size). On those molecules ωB97M-V (7%) and CCSD(T) (5%) met our marks. The highest step of one atom's removal didn't predict the measured activation energies of eight whole etches of Si and SiO₂, and missed our mark. Three of those, all by halogens or their atoms, had a stage for which no path to a stable product was found, and the other five were off by 0.8 eV on average (about 80%).", "In a random 44 steps with a whole barrier, a harder search from another seed moved that by a mean 0.04 eV (3%), and lowered no highest saddle by over 0.05 eV, but in two it found only a barrier 0.3 or 0.5 eV (5 or 48%) higher. Of eight with a partial or stray path, it lowered one by 1.05 eV (75% of those barriers' mean). Of 11 with no barrier, it gave a saddle in one. ", "Energies are electronic ones, extrapolated to no smearing, with no zero-point, thermal or entropy terms and no spin–orbit coupling. They hold for this slab and coverage, and the slab's size wasn't varied for this case.", "Only this bond was searched, so the etchant may react more easily at another. "], "doubts": ["This is the flat monohydride, whereas a wafer that was last cleaned in HF is rougher and richer in H.", "Some of these results are doubtful; see the notes after them."], "reacting_bonds": {"mechanism_searched": "A search for the cleavage of just this bond found no path from the whole etchant and surface. So this one asked only for one F–F bond's parting beside it, and the equation tells what followed.", "how_the_search_began": "side on", "bonds_to_break": ["F81–F82"], "pairs_that_the_search_drew_together": ["Si49–F81", "Ge48–F82"], "bonds_free_to_break_or_stay": ["Si49–Ge48"]}, "outcome": "No barrier was found along this path. DFT followed it downhill to the reacted state. It starts 0.07 eV below the reactants apart, with the gas's nearest atom 2.9 Å from one of the surface's.", "values": [{"quantity": "barrier from the path's start to its end", "definition": "No saddle was found, in r²SCAN+rVV10. The other methods didn't test that.", "eV": {"r²SCAN+rVV10": 0.0}}, {"quantity": "reaction energy", "definition": "The energy of the path's end less that of the reactants apart. It's negative where the step releases energy. The product is the minimum in which this path ends, and may not be the lowest.", "eV": {"r²SCAN+rVV10": -5.62, "HSE06-D3(BJ)": -5.4, "rev-vdW-DF2": -5.42, "RPBE": -4.69, "ωB97M-V": -5.76}, "agreement": "The slab's 4 methods with dispersion agree on the sign, and span 0.36 eV, or 6% of r²SCAN+rVV10's value. RPBE, without dispersion, has the same sign as r²SCAN+rVV10.", "zero_point_term_to_add_eV": {"r²SCAN+rVV10": 0.05}}], "notes": ["HSE06-D3(BJ)'s values are less sure, since the program warned of the path's end (dispersion reference change)."], "states": {"about": "All of these are r²SCAN+rVV10's, unless a key names another method. An atom's number is its place in the cell, and a bonded neighbour is any atom within about 1.3 times the sum of the covalent radii, which at a saddle can be a mere contact. Energies count from the surface before the step, with any arriving gas far away. Stiff vibrations are the harmonic ones above 1300 cm⁻¹, of the atoms around the reacting bonds alone. Bader's charges are left out where their basins were doubtful, and on a slab with covalent bonds between like atoms, where their signs can mislead. Löwdin's are on another scale, and are too positive by the electrons that their orbitals miss, as their mean shows. A slab's gap and edges are those of the whole thin slab at its k-points, surface states and underside included, so they aren't the material's own. Those points omit Γ, so they can overstate even the slab's gap, and serve only to compare states. Where a molecule has no bound empty level, its LUMO is a state of its box. The dipole is the whole cell's, and is positive where its positive end is on top.", "in_order": [{"state": "the surface before the step", "is": "a minimum", "lengths_Å": {"Si49–Ge48": 2.39}, "stiff_vibrations_per_cm": [2155, 2159, 2163], "bonded_neighbours_Å": {"Ge48": "Si36 2.39, Si49 2.39, Si56 2.39, Si33 2.41", "Si49": "H73 1.49, Si41 2.35, Si52 2.41, Ge48 2.39"}, "loewdin_charges_e": {"Ge48": -0.09, "Si49": 0.18, "mean of all atoms": 0.04}, "gap_eV": {"r²SCAN+rVV10": 1.68, "HSE06-D3(BJ)": 2.11}, "band_edges_from_the_vacuum_eV": {"r²SCAN+rVV10": {"highest_filled": -5.23, "lowest_empty": -3.54}, "HSE06-D3(BJ)": {"highest_filled": -5.47, "lowest_empty": -3.36}}, "dipole_e_Å": 0.04}, {"state": "the arriving gas", "is": "a molecule of F₂", "lengths_Å": {"F81–F82": 1.4}, "bonded_neighbours_Å": {"F81": "F82 1.40", "F82": "F81 1.40"}, "loewdin_charges_e": {"F81": 0.02, "F82": 0.02, "mean of all atoms": 0.02}, "homo_lumo_gap_eV": {"r²SCAN+rVV10": 4.73, "HSE06-D3(BJ)": 7.19}}, {"state": "the path's start", "is": "no minimum, but the point from which DFT's free relaxation began, as the potential's search placed it", "energy_eV": -0.07, "lengths_Å": {"F81–F82": 1.4, "Si49–F81": 4.38, "Ge48–F82": 5.17, "Si49–Ge48": 2.39}}, {"state": "the path's end", "is": "a minimum", "energy_eV": -5.62, "lengths_Å": {"F81–F82": 3.66, "Si49–F81": 4.71, "Ge48–F82": 3.03, "Si49–Ge48": 2.38}, "stiff_vibrations_per_cm": [2157, 2164, 2177], "bonded_neighbours_Å": {"Ge48": "Si56 2.38, Si36 2.38, Si49 2.38, Si33 2.41", "Si49": "H73 1.49, Si41 2.35, Si52 2.40, Ge48 2.38", "F81": "Si54 1.78, Si45 1.82", "F82": "Si56 1.68"}, "loewdin_charges_e": {"Ge48": -0.1, "Si49": 0.18, "F81": -0.4, "F82": -0.54, "mean of all atoms": 0.04}, "gap_eV": {"r²SCAN+rVV10": 1.38, "HSE06-D3(BJ)": 1.79}, "dipole_e_Å": -0.04, "other_bonds_since_the_reactants": "Si45–F81, Si54–F81 and Si56–F82 formed, and Si45–Si54 parted"}]}, "structures": {"about": "Positions in Å of the reacting groups and the atoms that hold them, with the vacuum along +z. The minima and saddles are r²SCAN+rVV10's. The slab is periodic in its plane, so two bonded atoms may be printed a cell apart.", "the path's start": "Si33 -0.02 5.45 12.47; Si36 2.73 2.71 12.23; Si41 4.16 6.72 13.73; Si45 -1.44 6.88 13.72; Ge48 1.42 4.01 13.75; Si49 3.26 4.94 14.97; Si52 4.94 3.22 14.95; Si54 -0.50 8.65 14.95; Si56 0.50 2.18 14.97; H73 2.89 5.32 16.37; F81 0.44 6.05 18.14; F82 1.20 5.07 18.81", "the path's end": "Si33 0.03 5.40 12.44; Si36 2.74 2.69 12.25; Si41 4.16 6.72 13.73; Si45 -1.60 6.62 13.61; Ge48 1.45 3.98 13.78; Si49 3.28 4.94 14.99; Si52 4.90 3.17 14.95; Si54 -0.28 9.18 15.22; Si56 0.03 2.65 15.14; H73 2.91 5.33 16.38; F81 -0.70 7.46 14.95; F82 -1.11 3.85 15.40"}, "notes_on_the_results": {"doubts": ["By the path's end, Si45–Si54 parted too. The search didn't ask for that, and the energies include it."]}, "run_times": ["r²SCAN+rVV10 relaxation, with the learned potential PET-MAD choosing the steps, 6 runs (80 to 82 atoms): 42 to 84 s each on 16 vCPUs (AMD EPYC, AMD EPYC 9755, Intel Xeon).", "r²SCAN+rVV10 single point, with a search for lower electronic states, 8 runs (80 to 82 atoms): 53 to 346 s each on 16 vCPUs (AMD EPYC, Intel Xeon).", "search for the step's paths with the learned potential PET-MAD and D3(BJ), 2 runs (82 atoms): 717 to 4,434 s each on 16 vCPUs (AMD EPYC, Intel Xeon).", "starts for a second search with the learned potential PET-MAD and D3(BJ), 2 runs (82 atoms): 228 to 272 s each on 8 vCPUs (AMD EPYC).", "searches for saddles and their ends with a learned potential, and not DFT, 2 runs (82 atoms): 100 to 241 s each on one shared H100.", "search for the lowest product with the learned potential PET-MAD and D3(BJ) (82 atoms): 257 s on 16 vCPUs (AMD EPYC).", "r²SCAN+rVV10 relaxation of a molecule in the DFT code, with the learned potential PET-MAD choosing the steps (2 atoms): 16 s on 8 vCPUs (AMD EPYC).", "r²SCAN+rVV10 single point of a molecule in the DFT code, with a search for lower electronic states (2 atoms): 18 s on 8 vCPUs (AMD EPYC).", "rev-vdW-DF2 single point of a molecule in the DFT code, with a search for lower electronic states (2 atoms): 8 s on 8 vCPUs (AMD EPYC).", "RPBE single point of a molecule in the DFT code, with a search for lower electronic states (2 atoms): 5 s on 8 vCPUs (AMD EPYC).", "HSE06-D3(BJ) single point of a molecule in the DFT code, with a search for lower electronic states (2 atoms): 14 s on 8 vCPUs (AMD EPYC).", "ωB97M-V single point of a molecule in the DFT code, with a search for lower electronic states (2 atoms): 33 s on 8 vCPUs (AMD EPYC).", "rev-vdW-DF2 single point, with a search for lower electronic states, 4 runs (80 to 82 atoms): 36 to 160 s each on 16 vCPUs (AMD EPYC, Intel Xeon).", "RPBE single point, with a search for lower electronic states, 4 runs (80 to 82 atoms): 32 to 44 s each on 16 vCPUs (AMD EPYC, Intel Xeon).", "HSE06-D3(BJ) single point, with a search for lower electronic states, 3 runs (80 to 82 atoms): 268 to 830 s each on 16 vCPUs (AMD EPYC, Intel Xeon).", "ωB97M-V single point, with a search for lower electronic states, 3 runs (80 to 82 atoms): 911 to 1,160 s each on 16 vCPUs (AMD EPYC).", "r²SCAN+rVV10 force constants by finite differences in the DFT code, 4 runs (80 to 82 atoms): 662 to 1,249 s each on 16 vCPUs (AMD EPYC 9755, Intel Xeon 6975P-C).", "r²SCAN+rVV10 force constants by finite differences in the DFT code (2 atoms): 20 s on 8 vCPUs (AMD EPYC).", "r²SCAN+rVV10 search for saddles and their ends in the DFT code, with the learned potential PET-MAD choosing the steps (82 atoms): 281 s on 16 vCPUs (AMD EPYC).", "HSE06-D3(BJ) single point, with a search for lower electronic states (80 atoms): 13 s on one H200.", "ωB97M-V single point, with a search for lower electronic states (80 atoms): 38 s on one H200.", "search for open lines to the bond with the learned potential PET-MAD and D3(BJ) (82 atoms): 532 s on 16 vCPUs (AMD EPYC).", "search for an intact product with the learned potential PET-MAD and D3(BJ) (82 atoms): 292 s on 16 vCPUs (AMD EPYC)."]}